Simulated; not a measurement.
{"formula": "ScMoAl", "space_group": "Amm2", "property": "orbital make-up of the electronic states", "method": {"name": "r²SCAN, with Löwdin's projections of the states", "program": "our DFT code", "known_error": "In our tests on 61 crystals, our DFT code and VASP agreed within 0.05 eV on a centre and 1 point on a share nine times in ten, but another choice of orbitals often changes a share by 10 to 60% of itself, and typically moves a centre by 0.1 eV, or by 0.3 for an early metal's d and 0.7 for a metal's p."}, "notes": ["Our DFT code projects the states on free atoms' orbitals, made orthogonal by Löwdin's method, and our own script averages over energy, so counts and shares are approximate.", "A shell's centre is the mean energy of the middle 80% of its filled states, over all its element's atoms, and its marks are the means around their 10% and 90% points. Its count includes its share of the bonds, so a formally empty shell has one too.", "Energies are from the Fermi level, and states are counted down to −17 eV. A shell may have gaps between its marks, so its centre is a mean and needn't be a level. Weight in a distant band can pull a mark far out, and the centre too.", "Densities of states are of both spins, and are converged to about 5%, except beside narrow peaks and in dips. Those at the Fermi level are averaged over about 0.1 eV, so beside a steep edge they take in its tail.", "The rest of the states lies in shells that aren't named, such as most elements' outer s, or in no orbital, as between the atoms. Most metals' empty p shells aren't projected on, so their neighbours' counts and shares take in part of that weight.", "The d shell of Sc is wide enough to take in part of the neighbours' states, so its weight in the filled states and at the Fermi level can be too high."], "structure": {"cell": {"a": 8.864, "b": 5.322, "c": 9.144}, "sites": [["Sc", "4c", 0.1834, 0, 0], ["Sc", "4c", 0.3158, 0, 0.3383], ["Mo", "2a", 0, 0, 0.5008], ["Mo", "2b", 0.5, 0, 0.8396], ["Mo", "4d", 0, 0.2386, 0.2549], ["Al", "4c", 0.2497, 0, 0.6785], ["Al", "4e", 0.5, 0.2462, 0.0846]], "relaxed_in": "r²SCAN", "starting_structure": "a calculated one from the Alexandria database"}, "values": {"filled_shells": {"Sc 3d": {"electrons_per_atom": 1.7, "centre_eV": -1.48, "lower_mark_eV": -4.0, "upper_mark_eV": -0.2}, "Mo 4d": {"electrons_per_atom": 5.5, "centre_eV": -1.99, "lower_mark_eV": -3.9, "upper_mark_eV": -0.6}, "Al 3p": {"electrons_per_atom": 2.4, "centre_eV": -2.88, "lower_mark_eV": -6.1, "upper_mark_eV": -0.8}}, "states_at_the_fermi_level_per_eV_per_atom": 0.7, "mean_states_per_eV_per_atom_in_ranges_from_the_fermi_level": {"−1.5 to 0 eV": 0.88, "−0.3 to 0 eV": 0.7, "0 to 0.3 eV": 0.72, "0 to 1.5 eV": 0.74}, "shares_at_the_fermi_level_percent": {"Mo 4d": 39, "Sc 3d": 37, "Al 3p": 12, "the rest": 12}, "states_at_the_fermi_level_per_eV_per_atom_of_its_element": {"Sc 3d": 0.76, "Mo 4d": 0.82, "Al 3p": 0.26}}, "ground_state": {"method": "r²SCAN", "program": "our DFT code", "energy_above_hull_meV_per_atom": 45, "magnetic_order": "none"}, "notes_on_the_results": {"notes": ["Within 1.5 eV of the Fermi level the density of states, per eV and atom and averaged over about 0.1 eV, is highest (1.08) at −1.45 eV. It stays above half of that from −2.73 to +1.48 eV, which reaches beyond those 1.5 eV. Within 1.5 eV of the Fermi level it is lowest (0.53) at the upper end of that range."]}, "run_times": {"this_property": ["Our DFT code, r²SCAN single point with density of states (12 atoms, 256 k-points, 1,568-point k-mesh for the density of states): 77 s on 16 vCPUs (Intel Xeon)."]}}